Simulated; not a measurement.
{"reaction": "SiHMe(OEt)2 + H2O → SiMe(OH)(OEt)2 + H2", "what": "Exchange of H in diethoxy(methyl)silane (DEMS) with H2O, in the gas", "ligands": {"Me": "methyl", "OEt": "ethoxo", "OH": "hydroxo"}, "about": "Each species is calculated as one uncharged molecule in vacuum, in its lowest form found, whatever its form in a real solid, liquid or vapour. Molecules are chosen to fill series, and some have never been made.", "series": ["Exchange of H in SiHMe(OEt)2 with a co-reactant, in the gas"], "method": {"program": "The DFT code, in Gaussian basis sets, with all electrons and scalar relativity (X2C).", "structures": "Shapes, conformers and spins were searched with the learned potential OrbMol-v2. The lowest few of each spin were then relaxed in PBE0-D3(BJ), which also gave the harmonic vibrations. That used x2c-TZVPPall on C and H, and the energies' basis on other atoms.", "energies": "Single points on those structures, each with a search for lower electronic states, in x2c-TZVPPall (quadruple zeta from K on) with added diffuse functions, and with no counterpoise correction. Open shells are unrestricted, and so is a singlet where that lowers it. Each species has the spin that is lowest in ωB97M-V, which is the main method. ωB97M(2) is a double hybrid.", "CCSD(T)": "On restricted Hartree–Fock orbitals, in x2c-TZVPPall, plus MP2's change on going to x2c-QZVPPall with added diffuse functions. Hf to Hg instead have cc-pwCVTZ-PP and cc-pwCVQZ-PP, with core potentials. The valence is correlated, with any shells just under it, and the rest is frozen. It isn't extrapolated to a complete basis.", "thermal_terms": "An ideal gas at 1 bar, of rigid rotors with PBE0-D3(BJ)'s unscaled harmonic vibrations. The entropy of modes under about 100 cm⁻¹ is damped by Grimme's formula. Only one conformer counts, so entropies and free energies of floppy molecules are rough. All the methods share these terms, and the spin–orbit shift.", "charges_and_bond_orders": "Intrinsic charges and spin populations come from the DFT code's own form of intrinsic atomic orbitals, and bond orders are Wiberg–Mayer indices in similar orbitals.", "spin_orbit_coupling": "Only degenerate radicals' first-order lowering is counted, from their PBE0 orbitals, or for a free atom from the DFT code's built-in PBE atom."}, "check_against_measurements": "On 30 measured exchange enthalpies (nearly all the mean, per ligand, of replacing all of a centre's halides, methyls or hydrides with HF or water), ωB97M-V is off by a mean of 5 kJ/mol (11%), and passes the marks that were set beforehand. Its changes between like molecules are 19% off, and 58 of the 58 clear ones have the right sign. The other methods' mean errors are PBE0-D3(BJ) 15% on 32, r²SCAN-D4 10% on 32, ωB97M(2) 9.7%, CCSD(T) 7.6%. Cases that the two ωB97M functionals were probably fitted to don't count for those.", "check_of_the_search": "Of 139 random reactions that were searched again, with 2.5 times the effort and other random starts, 0 of 263 species and 2 of 32 saddles came out over 4 kJ/mol lower. The largest fall in a barrier was 41 kJ/mol (13%). The reaction enthalpies moved by a mean of 0.1 kJ/mol (0.04%). That leaves out 1 whose repeat hadn't ended.", "products_less_reactants": {"enthalpy_at_298_K_kJ_per_mol": {"ωB97M-V": -108.8, "PBE0-D3(BJ)": -100.7, "r²SCAN-D4": -114.1, "ωB97M(2)": -107.3, "CCSD(T)": -109.6}, "agreement": "The 5 values agree on its sign. They span 13 kJ/mol, or 12% of ωB97M-V's.", "its_parts_kJ_per_mol": {"ωB97M-V electronic energy": -96.6, "spin–orbit shift": 0.0, "PBE0-D3(BJ) zero-point energy": -15.4, "heating to 298 K": 3.2}, "PBE0-D3(BJ)_entropy_at_298_K_J_per_mol_K": -24, "ωB97M-V_Gibbs_energy_at_1_bar_kJ_per_mol": {"298 K": -102, "500 K": -97, "700 K": -93}, "D3(BJ)_dispersion's_part_of_PBE0's_value_kJ_per_mol": -1.1}, "barrier": {"path": "One step, in the reactant's spin, in which one molecule of the co-reactant binds to the centre, and passes a hydrogen to the leaving ligand's donor atom. No other mechanism was searched, and one may be faster. Any complex of the two reactants isn't calculated here. Where a Lewis acid meets a base such as NH3 or H2O, the barrier from their complex can be higher by 100 kJ/mol or more.", "search": "It's the lowest found in 48 tries with the learned potential OrbMol-v2, refined in PBE0-D3(BJ). Only the potential's own saddle, which lies close by, was followed downhill to both sides.", "check_against_measurements": "This kind of step is unchecked, as the check had no such case. A check on 9 measured activation energies (of β-hydride elimination from alkyls of B, Al and Ga, and of the decay of SiH4, Si2H6 and GeH4) missed its marks, as only 5 gave a saddle in PBE0. With ωB97M-V added for such saddles, 9 of the same cases give one, and ωB97M-V is off by a mean of 10 kJ/mol (6.3%), and most on Si2H6, whose saddle lies under its products. Its changes between like molecules are 83% off, and too few are clear for a verdict.", "from_the_separate_reactants_to_the_saddle_without_tunnelling": {"enthalpy_at_298_K_kJ_per_mol": {"ωB97M-V": 127.3, "PBE0-D3(BJ)": 119.6, "r²SCAN-D4": 110.5, "ωB97M(2)": 134.6, "CCSD(T)": 137.3}, "agreement": "The 5 values agree on its sign. They span 27 kJ/mol, or 21% of ωB97M-V's.", "its_parts_kJ_per_mol": {"ωB97M-V electronic energy": 136.4, "spin–orbit shift": 0.0, "PBE0-D3(BJ) zero-point energy": -3.2, "heating to 298 K": -5.8}, "PBE0-D3(BJ)_entropy_at_298_K_J_per_mol_K": -165, "ωB97M-V_Gibbs_energy_at_1_bar_kJ_per_mol": {"298 K": 176, "500 K": 210, "700 K": 244}, "D3(BJ)_dispersion's_part_of_PBE0's_value_kJ_per_mol": -8.8}, "saddle_in_PBE0-D3(BJ)": {"imaginary_wavenumber_cm⁻¹": 1258, "breaking": [{"bond": "O–H", "length_Å": 1.183, "order": 0.4}, {"bond": "Si–H", "length_Å": 1.795, "order": 0.35}], "forming": [{"bond": "H–H", "length_Å": 1.052, "order": 0.36}, {"bond": "Si–O", "length_Å": 1.874, "order": 0.45}], "moving_hydrogen's_intrinsic_charge_e": 0.29, "centre's_intrinsic_charge_e": 1.55, "atoms_Å": "Si 0.000 0.000 0.000; H 0.166 1.754 -0.342; C -0.937 -0.016 1.599; H -1.199 0.995 1.916; H -1.859 -0.590 1.497; H -0.326 -0.466 2.383; C -2.704 0.807 -2.817; C -2.062 1.000 -1.464; O -1.072 0.022 -1.270; H -3.158 -0.183 -2.889; H -3.480 1.557 -2.982; H -1.959 0.899 -3.609; H -2.820 0.929 -0.673; H -1.618 2.002 -1.393; C -0.825 -3.239 -0.433; C 0.243 -2.465 -1.172; O 0.773 -1.407 -0.397; H -1.153 -4.094 -1.028; H -1.696 -2.610 -0.242; H -0.445 -3.608 0.521; H -0.157 -2.074 -2.111; H 1.084 -3.121 -1.411; O 1.647 0.619 0.645; H 1.099 1.496 0.071; H 2.385 0.187 0.203"}}, "rates": {"method": "Transition-state theory for this one path, with no tunnelling or recrossing, for a free precursor molecule in 100 Pa of the co-reactant. It's capped where the step or its reverse would outrun the collisions of hard spheres 5 Å across. Where the two bind by over about 90 kJ/mol, most of the precursor can be held as their complex, and reacts more slowly than this. It's the forward rate alone, in the high-pressure limit, so a small molecule at a reactor's pressure can be far slower, and a surface far faster. The rates aren't checked against measurements, and an error of 10 kJ/mol changes one 8-fold at 300 °C. The methods share their entropies, whose error can be tenfold too, and isn't in the spread.", "200 °C": {"log10_of_the_rate_per_s": {"ωB97M-V": -12.7, "PBE0-D3(BJ)": -11.9, "r²SCAN-D4": -10.9, "ωB97M(2)": -13.5, "CCSD(T)": -13.8}, "spread_across_methods_in_powers_of_ten": 3.0, "in_ωB97M-V": {"set_by": "the saddle", "ΔH_kJ_per_mol": 127, "log10_of_the_prefactor_of_exp(−ΔH/RT)_per_s": 1.3}}, "300 °C": {"log10_of_the_rate_per_s": {"ωB97M-V": -10.2, "PBE0-D3(BJ)": -9.5, "r²SCAN-D4": -8.7, "ωB97M(2)": -10.9, "CCSD(T)": -11.1}, "spread_across_methods_in_powers_of_ten": 2.4, "in_ωB97M-V": {"set_by": "the saddle", "ΔH_kJ_per_mol": 128, "log10_of_the_prefactor_of_exp(−ΔH/RT)_per_s": 1.4}}, "400 °C": {"log10_of_the_rate_per_s": {"ωB97M-V": -8.4, "PBE0-D3(BJ)": -7.8, "r²SCAN-D4": -7.1, "ωB97M(2)": -9.0, "CCSD(T)": -9.2}, "spread_across_methods_in_powers_of_ten": 2.1, "in_ωB97M-V": {"set_by": "the saddle", "ΔH_kJ_per_mol": 129, "log10_of_the_prefactor_of_exp(−ΔH/RT)_per_s": 1.5}}}, "species": [{"species": "SiHMe(OEt)2", "name": "diethoxy(methyl)silane (DEMS)", "formula": "C5H14O2Si", "spin": "singlet", "starts_relaxed": {"by the learned potential": 32, "by DFT, until clearly higher": 3}, "in_PBE0-D3(BJ)": {"bonds_to_the_centre": [{"ligand": "H", "count": 1, "distances_Å": {"Si–H": 1.483}, "bond_order": 0.88, "relaxed_force_constant_N_per_m": 283, "ligand's_intrinsic_charge_e": -0.18}, {"ligand": "Me", "count": 1, "distances_Å": {"Si–C": 1.854}, "bond_order": 0.87, "relaxed_force_constant_N_per_m": 303, "ligand's_intrinsic_charge_e": -0.3}, {"ligand": "OEt", "count": 2, "distances_Å": {"Si–O": 1.643}, "bond_order": 0.77, "relaxed_force_constant_N_per_m": 458, "ligand's_intrinsic_charge_e": -0.46}], "angles_degrees": {"C–Si–H": [113], "C–Si–O": [106, 113], "H–Si–O": [103, 110], "O–Si–O": [112]}, "centre's_charge_e": {"intrinsic": 1.4, "Bader": 3.04}, "dipole_moment_D": 1.0, "highest_filled_level_eV": -7.96, "orbital_gap_eV": 7.8, "zero_point_energy_kJ_per_mol": 493.8, "entropy_at_298_K_J_per_mol_K": 449, "strongest_harmonic_infrared_bands_[cm⁻¹,km/mol]": [[887, 146], [898, 170], [1147, 297], [1159, 141], [2222, 143]], "atoms_Å": "Si 0.000 0.000 0.000; H 0.789 1.248 0.144; C -1.074 -0.366 1.466; H -1.750 0.471 1.650; H -1.687 -1.254 1.299; H -0.472 -0.524 2.362; C -1.792 0.534 -3.500; C -0.605 0.524 -2.570; O -1.027 0.142 -1.274; H -2.551 1.233 -3.147; H -1.486 0.833 -4.505; H -2.243 -0.458 -3.557; H -0.143 1.518 -2.530; H 0.157 -0.174 -2.935; C 0.502 -3.017 -1.652; C 0.914 -2.543 -0.276; O 1.145 -1.149 -0.242; H 0.388 -4.103 -1.660; H 1.259 -2.746 -2.390; H -0.448 -2.570 -1.950; H 1.846 -3.027 0.027; H 0.153 -2.823 0.463"}}, {"species": "H2O", "name": "water", "formula": "H2O", "smiles": "O", "spin": "singlet"}, {"species": "SiMe(OH)(OEt)2", "name": "diethoxy(hydroxy)(methyl)silane", "formula": "C5H14O3Si", "spin": "singlet", "starts_relaxed": {"by the learned potential": 40, "by DFT, until clearly higher": 3}, "in_PBE0-D3(BJ)": {"bonds_to_the_centre": [{"ligand": "Me", "count": 1, "distances_Å": {"Si–C": 1.844}, "bond_order": 0.84, "relaxed_force_constant_N_per_m": 313, "ligand's_intrinsic_charge_e": -0.31}, {"ligand": "OH", "count": 1, "distances_Å": {"Si–O": 1.639}, "bond_order": 0.79, "relaxed_force_constant_N_per_m": 474, "ligand's_intrinsic_charge_e": -0.46}, {"ligand": "OEt", "count": 2, "distances_Å": {"Si–O": 1.643}, "bond_order": 0.75, "relaxed_force_constant_N_per_m": 455, "ligand's_intrinsic_charge_e": -0.47}], "angles_degrees": {"C–Si–O": [106, 112, 114], "O–Si–O": [104, 111]}, "centre's_charge_e": {"intrinsic": 1.7, "Bader": 3.17}, "dipole_moment_D": 1.71, "highest_filled_level_eV": -8.03, "orbital_gap_eV": 7.79, "zero_point_energy_kJ_per_mol": 508.8, "entropy_at_298_K_J_per_mol_K": 483, "strongest_harmonic_infrared_bands_[cm⁻¹,km/mol]": [[773, 106], [875, 244], [993, 117], [1145, 287], [1160, 274]], "atoms_Å": "Si 0.000 0.000 0.000; C 1.286 -1.185 0.585; H 2.246 -0.685 0.724; H 1.418 -1.997 -0.132; H 0.994 -1.620 1.543; O -1.464 -0.723 -0.146; H -1.880 -0.647 -1.004; C 1.207 2.102 -3.124; C 1.424 1.412 -1.800; O 0.301 0.608 -1.497; H 0.327 2.745 -3.080; H 1.056 1.368 -3.917; H 2.072 2.716 -3.380; H 2.323 0.785 -1.845; H 1.584 2.152 -1.007; C -0.699 3.204 2.223; C -0.973 2.265 1.076; O -0.046 1.197 1.112; H -0.793 2.680 3.175; H -1.407 4.035 2.213; H 0.312 3.610 2.155; H -1.992 1.869 1.141; H -0.890 2.799 0.121"}}, {"species": "H2", "name": "hydrogen", "formula": "H2", "smiles": "[H][H]", "spin": "singlet"}], "run_times": ["search over shapes, conformers and spins, with the learned potential OrbMol-v2, 4 runs (2 to 23 atoms): 10 to 115 s each on 4 vCPUs (AMD EPYC).", "PBE0-D3(BJ) relaxations and vibrations, in the DFT code, 2 runs (22 to 23 atoms): 119 to 152 s each on 8 vCPUs (AMD EPYC).", "single points in four functionals, with PBE0's charges and bond orders, in the DFT code, 3 runs (22 to 25 atoms): 76 to 128 s each on 8 vCPUs (AMD EPYC).", "PBE0-D3(BJ) relaxations and vibrations, in the DFT code, 2 runs (2 to 3 atoms): 3 to 7 s each on 4 vCPUs (AMD EPYC).", "single points in four functionals, with PBE0's charges and bond orders, in the DFT code, 2 runs (2 to 3 atoms): 10 to 13 s each on 4 vCPUs (AMD EPYC).", "CCSD(T) in a triple-zeta basis, and MP2 in a quadruple-zeta one, in the DFT code, 3 runs (22 to 25 atoms): 186 to 461 s each on 32 vCPUs (AMD EPYC).", "CCSD(T) in a triple-zeta basis, and MP2 in a quadruple-zeta one, in the DFT code, 2 runs (2 to 3 atoms): 3 s each on 4 vCPUs (AMD EPYC).", "search for the saddle point, with the learned potential OrbMol-v2 (25 atoms): 716 s on 4 vCPUs (AMD EPYC).", "PBE0-D3(BJ) saddle search and vibrations, in the DFT code (25 atoms): 112 s on 8 vCPUs (AMD EPYC)."]}